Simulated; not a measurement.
{"material": "amorphous Si₅₈Al₃₂P₁₀ oxide", "nominal_atomic_percent": {"Al": 11.07, "O": 65.4, "P": 3.46, "Si": 20.07}, "how_its_cells_were_made": "The learned potential PET-MAD-S 1.6 cooled 6 melts of about 99 atoms (starting temperature 4000 to 4500 K) at 89 to 99 K/ps, with its pressure corrected to DFT's, to 45% of their starting temperature, and then to 300 K in a few ps. VASP, in r²SCAN+rVV10 without spin, then relaxed each glass's atoms and volume at 0 K. Springs kept the hot anions from pairing. So fast a quench leaves more disorder than a real glass has, and the composition may really crystallise or unmix.", "cell": "Number 4 of 6. One cell's values scatter about the glass's.", "atoms_in_the_cell": {"Al": 11, "O": 64, "P": 3, "Si": 20}, "structure": {"method": "A learned potential's quench, last relaxed in r²SCAN+rVV10 by our DFT code.", "cubic_cell_side_angstrom": 11.014, "positions_angstrom": {"Al": [[5.4, 9.48, 9.42], [6.28, 5.38, 8.33], [6.91, 3.55, 6.48], [8.85, 7.44, 10.82], [8.3, 7.87, 5.31], [5.18, 10.56, 1.27], [3.05, 1.32, 2.93], [3.81, 4.54, 6.42], [1.02, 6.96, 4.64], [9.89, 2.05, 5.93], [5.53, 2.19, 2.13]], "O": [[1.44, 3.83, 3.32], [4.43, 9.61, 4.66], [6.73, 10.85, 4.6], [8.41, 6.15, 9.72], [7.78, 4.42, 7.91], [6.6, 1.88, 5.98], [5.49, 3.54, 1.04], [0.45, 6.21, 3.17], [8.5, 8.05, 7.08], [2.45, 7.9, 4.27], [5.86, 9.24, 0.13], [6.03, 9.35, 2.52], [7.92, 0.88, 9.65], [3.58, 4.91, 4.74], [0.04, 10.73, 4.48], [10.45, 7.45, 0.5], [7.58, 4.11, 5.0], [10.56, 0.62, 9.41], [6.22, 0.95, 0.72], [0.99, 9.59, 0.57], [0.67, 3.63, 7.53], [10.99, 8.18, 5.27], [6.03, 2.66, 9.65], [0.65, 1.5, 6.1], [6.75, 2.03, 3.41], [8.74, 1.39, 4.78], [4.1, 8.43, 9.02], [1.33, 5.01, 9.76], [0.14, 4.54, 1.08], [5.26, 0.18, 9.48], [1.89, 0.59, 1.81], [0.86, 2.55, 10.6], [9.23, 1.91, 7.51], [1.08, 5.7, 5.89], [8.87, 9.19, 4.3], [2.45, 1.03, 4.46], [10.99, 8.84, 2.71], [6.6, 8.13, 4.88], [4.59, 0.68, 2.47], [2.1, 0.29, 10.37], [5.82, 5.21, 9.96], [3.67, 3.82, 10.01], [10.09, 5.64, 7.71], [8.94, 10.38, 7.75], [1.84, 1.46, 8.32], [8.97, 6.3, 4.9], [3.6, 7.85, 6.52], [3.02, 3.03, 6.58], [2.16, 10.0, 5.97], [4.84, 7.26, 1.59], [7.59, 7.5, 1.05], [2.04, 7.55, 1.49], [3.38, 5.79, 8.11], [3.22, 5.32, 2.13], [10.04, 3.9, 5.69], [3.83, 2.92, 2.96], [9.88, 4.0, 9.77], [3.52, 9.95, 0.83], [5.76, 6.87, 7.69], [6.76, 9.3, 8.34], [3.36, 6.34, 10.69], [9.71, 4.27, 3.22], [5.45, 4.33, 7.04], [8.84, 8.71, 9.57]], "P": [[2.14, 10.58, 0.71], [8.25, 9.04, 8.2], [7.2, 1.31, 4.67]], "Si": [[8.97, 4.76, 4.58], [3.16, 8.84, 5.33], [3.36, 6.66, 1.27], [6.37, 1.15, 10.09], [1.37, 0.18, 5.21], [10.45, 9.22, 4.18], [4.24, 7.33, 7.88], [2.92, 5.21, 9.66], [9.07, 5.04, 8.81], [5.98, 9.43, 4.22], [5.26, 3.82, 10.51], [0.28, 4.05, 10.57], [9.15, 0.75, 8.62], [1.66, 2.45, 7.1], [6.16, 8.13, 1.31], [0.55, 8.18, 1.38], [1.0, 1.25, 9.67], [0.03, 4.86, 6.7], [3.04, 4.3, 3.36], [0.19, 4.72, 2.69]]}}, "density": {"method": "The volume that VASP's r²SCAN+rVV10 gave after the learned potential's quench.", "known_error": "It was 4% from the measured density (root mean square) in 45 oxide glasses and dense films.", "g_per_cm3": 2.46}, "thermal_conductivity": {"method": "Calculated by the harmonic theory of Allen and Feldman, in r²SCAN+rVV10 without spin, by our plane-wave PAW DFT code. That relaxed the cell's atoms again at its volume, to 0.003 eV/Å, and found its force constants by perturbation theory, at 500 eV and Γ. They were interpolated to 4×4×4 wavevectors, with the long-ranged forces of the Born charges. A mode's diffusivity sums its couplings to the others by the heat flux, and we gave that sum's delta function a Gaussian's standard deviation of 1.5 meV, which is four spacings of the lower half of the modes. The modes have Bose–Einstein statistics, and the structure is frozen at every temperature. Anharmonicity, the long free paths of sound waves, any electrons' heat and a film's interfaces are left out.", "known_error": "It usually reads low, and it failed its check on films. For about 55 bulk oxide glasses at room temperature, it gave a median 0.8 of the measured value, and 0.65 to 1.1 for eight in ten. About a quarter of those were measured as diffusivities, which we multiplied by our own heat capacities. For 19 oxide and nitride films the median was 0.8 too, but that range was 0.5 to 1.6, and it predicted the changes between one laboratory's films no better than assuming none. In–Zn and In–Ga–Zn oxides read 0.45 to 0.75, and no oxide of Hf or Zr could be checked. Other temperatures are nearly unchecked, and the cold values can be much lower still, as Si₃N₄'s was at 100 K.", "at_300_k_w_per_m_k": 0.981, "along_x_y_and_z_at_300_k_w_per_m_k": [0.963, 1.01, 0.972], "by_temperature_w_per_m_k": {"100 K": 0.468, "150 K": 0.666, "200 K": 0.804, "250 K": 0.905, "300 K": 0.981, "400 K": 1.08, "500 K": 1.15, "600 K": 1.19}}, "dielectric_response": {"method": "Perturbation theory in r²SCAN+rVV10 by our DFT code, on a shifted 2×2×2 mesh, with the ions' part from the harmonic modes at Γ. One soft mode can dominate that part in a cell.", "known_error": "These weren't themselves checked against measurements. In 356 oxide cells both constants were a median 2% above those of a method in VASP, whose static constant erred by about 25% against measured oxides. That one was 1.6 to 1.8 times too high for five of nine films with much La or Zr, and only 0.4 to 0.6 of the four highest measured constants, those of Nb₂O₅, SrTa₂O₆, LaLuO₃ and a bismuth borate.", "electronic_dielectric_constant": 2.31, "static_dielectric_constant": 4.91, "mean_born_charges_e": {"Al": 2.74, "O": -1.64, "P": 3.57, "Si": 3.21}}, "run_times": ["r²SCAN+rVV10 relaxation, perturbation theory with a field and Allen–Feldman sums in our DFT code (98 atoms): 374 s on 16 vCPUs (AMD EPYC)."]}